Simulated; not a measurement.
{"formula": "Tl2NiI6", "space_group": "C2/m", "property": "magnetic ground state among collinear orders", "method": {"name": "r²SCAN+U+rVV10 (U = 2.4 eV on Ni)", "program": "dft", "known_error": "On oxides and halides with a U in our tests, it told rightly whether a magnet has a net moment or is an antiferromagnet in 158 of 184, missed measured ordered moments by 0.3 μB on average, and gave an order to 10 of 11 that really have none. Its competing phases and elements may have used any of our builds. Put on one zero, their energies agreed within 0.13 meV per atom in nine of ten, but about one magnetic run in fifty ended in another state."}, "notes": ["The moments are spins alone, and a site's is that within a sphere whose radius is about 0.4 of its atom's shortest bond.", "A label such as I1 counts that element's sites, in the structure's order.", "The values with spin–orbit coupling rest on a further run, with no atom moved and the spins started along c. All the others leave it out.", "The polarisation is averaged over about 0.1 eV.", "Moments that are too large can reverse the polarisation's sign, as they do in iron."], "caution": "Some of these results are doubtful; see the notes after them.", "values": {"magnetic_order": "ferrimagnetic", "kind_of_order_is_decided_in_this_method": true, "net_moment_μB_per_formula_unit": 0.14, "magnetisation_T": 0.005, "site_moments_μB": {"Ni": 1.13, "I1": -0.13, "I2": -0.09}, "spin_polarisation_at_fermi_level_percent": 45, "with_spin_orbit": {"sizes_of_spin_moments_μB": {"Ni": 1.17}, "net_spin_moment_μB_per_formula_unit": 0.52}, "without_it_on_the_same_k_points": {"sizes_of_spin_moments_μB": {"Ni": 1.13}, "net_spin_moment_μB_per_formula_unit": 0.18}, "list_of_orders": [{"order": "parallel spins on Ni", "energy_meV_per_magnetic_atom": 0}, {"order": "spins opposed in none of the Ni–Ni pairs at 7.21 Å and half at 7.77 Å", "energy_meV_per_magnetic_atom": 18.7}, {"order": "spins opposed in none of the Ni–Ni pairs at 7.21 Å and all at 7.77 Å", "energy_meV_per_magnetic_atom": 40}, {"order": "spins opposed in half of the Ni–Ni pairs at 7.21 Å and half at 7.77 Å", "energy_meV_per_magnetic_atom": 46}, {"order": "spins opposed in all of the Ni–Ni pairs at 7.21 Å and none at 7.77 Å", "energy_meV_per_magnetic_atom": 79}]}, "structure": {"cell": {"a": 12.723, "b": 7.706, "c": 7.979, "beta": 127.08}, "sites": [["Tl", "4i", 0.2512, 0, 0.7416], ["Ni", "2a", 0, 0, 0], ["I", "4i", 0.259, 0, 0.3048], ["I", "8j", 0.0297, 0.2418, 0.7944]], "relaxed_in": "r²SCAN+U+rVV10 (U = 2.4 eV on Ni)", "starting_structure": "a calculated one from the Alexandria database"}, "ground_state": {"method": "r²SCAN+U+rVV10", "program": "dft", "energy_above_hull_meV_per_atom": 118}, "notes_on_the_results": {"notes": ["By their coarse meshes of k-points, the list's energies can be several meV off.", "The sites' moments are largely cancelled by an opposed spin that is spread over the other atoms and between them.", "This is the lowest state found from seven collinear starts. The list's distances and energies, per Ni, are from rougher runs with fewer k-points, on the structure to which parallel spins first relaxed. With the two compared states relaxed and with the full k-points, the best other state of short period whose large spins aren't parallel (spins opposed in none of the pairs at 7.21 Å and all at 7.77 Å) lies 41 meV per Ni higher. An order that turns over less often, as with two layers up and two down, or unevenly, as with one spin in four, lies closer to parallel spins, at +30 meV per Ni with the full k-points, but isn't counted as the best other state. The list leaves out further states, from +92 up.", "The electrons with a U may settle in several states, and this is the lowest that a search found in this cell.", "It isn't a half-metal: the minority spin has a gap of 1.10 eV, but the Fermi level lies 0.07 eV below it.", "The crystal comes out as a metal with its U, which suits insulators: a U favours moments, and an order of charges or orbitals that would open a gap can be missed.", "Spin–orbit coupling takes the ground state's density of states at the Fermi level from 0.49 to 0.59 per eV per atom."]}}